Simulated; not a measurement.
{"material": "P-3m1 Zr₅Te₆(10-11) on P-6m2 MoP(0001)", "family": "joints between two conductors", "design": {"substrate": "MoP", "film": "Zr5Te6", "fit": 1}, "method": "One abrupt interface between two stoichiometric slabs in vacuum, at 0 K, with the film strained to the substrate. Indices are on the axes of each space group's standard setting. Each crystal was relaxed beforehand in r²SCAN+rVV10 in VASP. The learned potential PET-MAD ranked its faces and endings, and with D3 chose the arrangement, and but for magnetic metals and some other magnets set the film's thinning and inner displacements and each slab's far face, which DFT holds as they are. r²SCAN+rVV10 in our DFT code (PAW, 480 eV, dipole correction) relaxed up to 6 Å on each side of the interface, and the same atoms of each slab alone, for up to three pairs of endings. The values are those of the pair with the highest work of separation less the cost of its two cuts, which is the potential's less what the bare slabs gain in DFT.", "check_against_measurements": {"summary": "The works were compared with published values for 30 pairs. The 6 pairs of solid elements, whose values rest on estimated surface energies, were 0.27 J/m² off (root mean square), but the 24 of a metal on a carbide, nitride or boride, mostly measured as liquid drops and then raised by 28% (the median by which the solid metals' calculated surface energies exceed their liquids' measured surface tensions), were 1.3 J/m² too high on average, and their differences hardly beat predicting none (1.15 against 1.26 J/m²). The work functions of 41 faces, nearly all of elements, were 0.31 eV off, and 0.11 eV too low on average. Works between other compounds, and the distance, are unchecked. About a fifth of the library was added after this comparison: most of its magnets, ordered alloys and semimetals, every crystal of over 24 atoms, and those with Pr, Nd or a noble gas.", "properties": {"work of separation": {"bar": "missed, with an error in a change of 1.18 J/m², against a bar of 0.45 and 1.44 for predicting no change", "least_change_taken_as_resolved": "1.45 J/m²"}, "contact potential": {"bar": "missed, with an error in a change of 0.41 eV, against a bar of 0.30 and 0.82 for predicting no change", "least_change_taken_as_resolved": "0.45 eV"}}}, "warnings": ["Only those faces of Zr₅Te₆ that have small cells were tried, so it may have one of lower energy.", "Nothing tests how far the two crystals would react in time, or whether this interface could be grown. Other faces, endings or oxygen contents can give very different values."], "caution": "Some of these results are doubtful; see the notes after them.", "substrate": {"formula": "MoP", "space_group": "P-6m2", "lattice_lengths_A": [3.229, 3.229, 3.18], "face": "(0001)", "cells_in_the_ending": 1, "outer_planes_before_relaxing": "Mo, P at 1.6 Å", "on_the_relaxed_bare_face": "each element's outermost atom lies at a depth of 0.0 Å for Mo and 1.4 Å for P", "bare_work_function_eV": 4.23}, "film": {"formula": "Zr5Te6", "space_group": "P-3m1", "lattice_lengths_A": [11.77, 11.77, 7.124], "face": "(10-11)", "cells_in_the_ending": 1, "outer_planes_before_relaxing": "ZrTe₂, Te at 0.4 Å, Zr₂ at 1.4 Å, Te₅ at 1.9 Å (the cut goes through a plane of Zr₂Te₄, and leaves it partly filled, with ZrTe₂)", "on_the_relaxed_bare_face": "each element's outermost atom lies at a depth of 0.0 Å for Te and 0.8 Å for Zr", "note": "The lattice lengths are the unstrained crystal's, and the bare levels the strained film's.", "bare_work_function_eV": 4.03}, "fit": "1 cell of Zr₅Te₆(10-11) on 16 of MoP(0001), with [1-210] along [10-10], in 144.5 Å² and 194 atoms; the film is strained by +3.9% and −5.0% in the plane and +1.4% along its normal", "values": {"work_of_separation_J_per_m2": 2.44, "shortest_distance_across_A": 2.6, "contact_potential_eV": -0.19}, "standard_errors": {}, "definitions": {"work_of_separation_J_per_m2": "The energy to part the interface into two relaxed slabs, with the film still strained.", "shortest_distance_across_A": "The shortest distance between an atom of the substrate and one of the film.", "contact_potential_eV": "The film's work function less the substrate's, on the bare faces that join."}, "search": ["the learned potential PET-MAD, with D3's dispersion, relaxed 32 placings of 2 pairs of endings, and has a work of separation of 2.64 J/m² for this one", "MoP ends, before relaxing and in one cell of its face, in Mo, P at 1.6 Å", "Zr₅Te₆ ends, before relaxing and in one cell of its face, in ZrTe₂, Te at 0.4 Å, Zr₂ at 1.4 Å, Te₅ at 1.9 Å (the cut goes through a plane of Zr₂Te₄, and leaves it partly filled, with ZrTe₂)"], "other_endings": ["in the same DFT with MoP ending in P, Mo at 1.6 Å, which ranks 0.87 J/m² behind: contact potential −1.74 eV and work of separation 1.58 J/m², with a bare work function of 5.78 eV for MoP and Zr–P nearest across (its joined cell's furthest atom, of Zr, moved 1.91 Å; less sure, for a rearranged joined cell)"], "bonding": "shortest distance across 2.60 Å (Te–Mo, the film's atom first); contacts within 1.17 times their covalent radii and 0.7 Å of both atoms' shortest: Te–Mo 13.8 per nm² at 2.60–3.26 Å, Zr–Mo 13.8 per nm² at 2.64–3.43 Å", "structure": {"cell_A": [[-9.688, 5.593, 0.0], [-11.302, -8.39, 0.0], [0.0, 0.0, 38.4]], "symbols": "P Mo P Mo P Mo P Mo P Mo P Mo P Mo P Mo P Mo P Mo P Mo P Mo P Mo P Mo P Mo P Mo P Mo P Mo P Mo P Mo P Mo P Mo P Mo P Mo P Mo P Mo P Mo P Mo P Mo P Mo P Mo P Mo P Mo P Mo P Mo P Mo P Mo P Mo P Mo P Mo P Mo P Mo P Mo P Mo P Mo P Mo P Mo P Mo P Mo P Mo P Mo P Mo P Mo P Mo P Mo P Mo P Mo P Mo P Mo P Mo P Mo P Mo P Mo P Mo Te Te Zr Te Zr Zr Te Te Te Te Te Zr Zr Zr Te Zr Zr Zr Te Zr Zr Zr Te Te Te Te Te Zr Zr Te Te Te Zr Zr Te Te Te Zr Zr Te Te Te Te Te Zr Zr Zr Te Zr Zr Zr Te Zr Zr Zr Te Te Te Te Te Zr Zr Te Zr Te Te", "substrate_atoms": 128, "positions_from_the_learned_potential_A": [[-17.76, -0.93, 6.99], [-17.76, -2.8, 8.58], [-17.76, -0.93, 10.17], [-17.76, -2.8, 11.76], [-17.76, -0.93, 13.38], [-17.74, -2.8, 14.95], [-17.71, -0.91, 16.65], [-17.73, -2.86, 18.04], [-12.92, -3.73, 6.99], [-12.92, -5.6, 8.58], [-12.92, -3.73, 10.17], [-12.92, -5.59, 11.76], [-12.92, -3.72, 13.37], [-12.89, -5.57, 14.93], [-12.89, -3.7, 16.66], [-12.92, -5.61, 18.09], [-14.53, -0.93, 6.99], [-14.53, -2.8, 8.58], [-14.53, -0.93, 10.17], [-14.53, -2.8, 11.76], [-14.55, -0.94, 13.36], [-14.52, -2.79, 14.97], [-14.52, -0.89, 16.6], [-14.53, -2.73, 18.13], [-6.46, -3.73, 6.99], [-16.15, -0.0, 8.58], [-6.46, -3.73, 10.17], [-16.15, 0.0, 11.76], [-6.48, -3.73, 13.36], [-16.16, 0.02, 14.96], [-6.48, -3.67, 16.61], [-16.05, 0.09, 18.11], [-9.69, -3.73, 6.99], [-9.69, -5.6, 8.58], [-9.69, -3.73, 10.17], [-9.69, -5.59, 11.76], [-9.69, -3.73, 13.37], [-9.67, -5.57, 14.97], [-9.67, -3.72, 16.7], [-9.6, -5.63, 18.17], [-11.3, -0.93, 6.99], [-11.3, -2.8, 8.58], [-11.3, -0.93, 10.17], [-11.3, -2.8, 11.76], [-11.3, -0.94, 13.36], [-11.3, -2.8, 14.96], [-11.36, -0.96, 16.58], [-11.28, -2.75, 18.13], [-12.92, 1.86, 6.99], [-12.92, -0.0, 8.58], [-12.92, 1.86, 10.17], [-12.92, 0.0, 11.76], [-12.93, 1.86, 13.34], [-12.94, -0.01, 14.93], [-12.98, 1.86, 16.53], [-12.9, 0.09, 18.11], [-8.07, -0.93, 6.99], [-8.07, -2.8, 8.58], [-8.07, -0.93, 10.17], [-8.07, -2.8, 11.76], [-8.07, -0.94, 13.36], [-8.09, -2.79, 14.97], [-8.09, -0.93, 16.64], [-8.02, -2.78, 18.18], [-9.69, 1.86, 6.99], [-9.69, -0.0, 8.58], [-9.69, 1.86, 10.17], [-9.69, 0.0, 11.76], [-9.68, 1.85, 13.34], [-9.69, -0.02, 14.92], [-9.66, 1.9, 16.49], [-9.82, 0.11, 17.98], [-1.61, -0.93, 6.99], [-11.3, 2.79, 8.58], [-1.61, -0.93, 10.17], [-11.3, 2.8, 11.76], [-1.61, -0.92, 13.34], [-11.32, 2.79, 14.89], [-1.66, -0.93, 16.47], [-11.33, 2.77, 17.94], [-4.84, -0.93, 6.99], [-4.84, -2.8, 8.58], [-4.84, -0.93, 10.17], [-4.84, -2.8, 11.76], [-4.85, -0.93, 13.34], [-4.87, -2.79, 14.92], [-4.85, -0.93, 16.61], [-4.85, -2.77, 18.09], [-6.46, 1.86, 6.99], [-6.46, -0.0, 8.58], [-6.46, 1.86, 10.17], [-6.46, 0.0, 11.76], [-6.44, 1.85, 13.35], [-6.46, -0.02, 14.95], [-6.5, 1.81, 16.58], [-6.44, -0.01, 18.17], [-8.07, 4.66, 6.99], [-8.07, 2.79, 8.58], [-8.07, 4.66, 10.17], [-8.07, 2.8, 11.76], [-19.36, -3.72, 13.36], [-8.05, 2.79, 14.91], [-8.07, 4.62, 16.54], [-8.09, 2.75, 18.06], [-3.23, 1.86, 6.99], [-3.23, -0.0, 8.58], [-3.23, 1.86, 10.17], [-3.23, 0.0, 11.76], [-14.52, -6.52, 13.35], [-3.25, -0.01, 14.91], [-3.17, 1.82, 16.55], [-3.16, -0.03, 18.12], [-16.15, -3.73, 6.99], [-4.84, 2.79, 8.58], [-16.15, -3.73, 10.17], [-4.84, 2.8, 11.76], [-16.14, -3.73, 13.38], [-4.83, 2.76, 14.94], [-16.09, -3.79, 16.58], [-4.82, 2.57, 17.99], [-11.3, -6.53, 6.99], [-9.69, 5.59, 8.58], [-11.3, -6.53, 10.17], [0.0, 0.0, 11.76], [-11.29, -6.51, 13.37], [-11.29, -8.37, 14.91], [-11.26, -6.46, 16.59], [-0.07, -0.01, 17.95], [-8.72, 0.58, 31.41], [-15.43, -2.1, 30.96], [-10.15, -1.77, 30.61], [-11.85, -3.98, 31.0], [-14.43, -4.54, 29.81], [-17.69, -3.03, 29.59], [-2.49, 0.86, 29.61], [-9.13, 4.37, 29.54], [-5.77, 2.56, 29.54], [-12.13, -0.39, 29.25], [-15.18, 1.5, 29.23], [-7.27, 0.07, 28.89], [-4.16, -1.37, 28.83], [-10.0, 1.67, 29.0], [-8.67, -2.65, 28.53], [-14.64, -1.42, 28.05], [-11.69, -3.09, 28.16], [-7.72, -5.44, 28.03], [-10.66, -5.97, 27.66], [-4.2, 1.38, 27.3], [-7.6, 3.24, 27.31], [-0.94, -0.04, 27.2], [-17.17, -2.51, 26.93], [-14.11, -4.23, 27.08], [-12.03, 2.85, 27.11], [-5.8, -1.03, 26.62], [-8.89, 0.68, 26.62], [-14.65, 1.65, 26.38], [-11.82, -0.0, 26.37], [-10.91, -2.61, 25.35], [-7.72, -4.44, 25.36], [-5.72, 2.69, 25.13], [-12.17, -5.32, 25.15], [-9.42, -6.87, 25.15], [-14.26, -0.9, 25.18], [-9.07, 4.37, 25.15], [-2.59, 0.74, 25.0], [-5.27, 0.09, 23.8], [-8.19, 1.8, 23.85], [-4.6, -2.93, 22.96], [-11.09, 0.91, 23.7], [-7.81, -1.0, 23.04], [-13.91, -4.2, 23.07], [-17.06, -2.36, 23.2], [-9.38, -3.68, 23.15], [-16.09, 0.41, 22.87], [-12.38, -1.71, 23.1], [-10.91, -6.1, 22.74], [-16.56, -5.29, 22.45], [-12.95, -7.17, 20.27], [-19.64, -3.42, 22.52], [-1.56, -0.9, 22.34], [-6.31, -2.14, 20.54], [-8.58, -0.08, 20.31], [-3.32, -2.09, 20.35], [-7.61, 2.58, 21.04], [-4.79, 0.54, 20.51], [-14.12, -0.84, 20.49], [-8.11, -4.39, 20.52], [-10.65, -2.22, 20.9], [-16.91, -1.47, 20.36], [-13.0, -3.77, 20.27], [-19.59, -2.13, 20.01], [-9.92, 3.77, 20.01], [-16.04, -4.11, 19.94], [-11.28, 1.13, 20.16]], "relaxed_positions_A": [[-17.76, -0.93, 6.99], [-17.76, -2.8, 8.58], [-17.76, -0.93, 10.17], [-17.76, -2.8, 11.76], [-17.75, -0.93, 13.37], [-17.74, -2.8, 14.96], [-17.67, -0.92, 16.65], [-17.77, -2.86, 18.05], [-12.92, -3.73, 6.99], [-12.92, -5.6, 8.58], [-12.92, -3.73, 10.17], [-12.92, -5.59, 11.76], [-12.91, -3.72, 13.35], [-12.9, -5.56, 14.93], [-12.87, -3.72, 16.62], [-12.91, -5.61, 18.11], [-14.53, -0.93, 6.99], [-14.53, -2.8, 8.58], [-14.53, -0.93, 10.17], [-14.53, -2.8, 11.76], [-14.54, -0.94, 13.36], [-14.52, -2.8, 14.97], [-14.53, -0.89, 16.55], [-14.46, -2.72, 18.14], [-6.46, -3.73, 6.99], [-16.15, -0.0, 8.58], [-6.46, -3.73, 10.17], [-16.15, 0.0, 11.76], [-6.48, -3.73, 13.35], [-16.16, 0.02, 14.95], [-6.48, -3.67, 16.59], [-16.0, 0.1, 18.11], [-9.69, -3.73, 6.99], [-9.69, -5.6, 8.58], [-9.69, -3.73, 10.17], [-9.69, -5.59, 11.76], [-9.68, -3.73, 13.36], [-9.64, -5.57, 14.98], [-9.66, -3.73, 16.68], [-9.52, -5.64, 18.17], [-11.3, -0.93, 6.99], [-11.3, -2.8, 8.58], [-11.3, -0.93, 10.17], [-11.3, -2.8, 11.76], [-11.3, -0.94, 13.35], [-11.29, -2.81, 14.95], [-11.35, -0.97, 16.54], [-11.27, -2.74, 18.12], [-12.92, 1.86, 6.99], [-12.92, -0.0, 8.58], [-12.92, 1.86, 10.17], [-12.92, 0.0, 11.76], [-12.93, 1.86, 13.34], [-12.93, 0.01, 14.93], [-12.99, 1.88, 16.52], [-12.86, 0.07, 18.07], [-8.07, -0.93, 6.99], [-8.07, -2.8, 8.58], [-8.07, -0.93, 10.17], [-8.07, -2.8, 11.76], [-8.07, -0.94, 13.34], [-8.09, -2.79, 14.96], [-8.1, -0.92, 16.6], [-8.03, -2.73, 18.17], [-9.69, 1.86, 6.99], [-9.69, -0.0, 8.58], [-9.69, 1.86, 10.17], [-9.69, 0.0, 11.76], [-9.69, 1.86, 13.34], [-9.69, -0.01, 14.91], [-9.67, 1.9, 16.48], [-9.84, 0.09, 17.96], [-1.61, -0.93, 6.99], [-11.3, 2.79, 8.58], [-1.61, -0.93, 10.17], [-11.3, 2.8, 11.76], [-1.61, -0.92, 13.34], [-11.32, 2.8, 14.89], [-1.66, -0.93, 16.46], [-11.33, 2.8, 17.96], [-4.84, -0.93, 6.99], [-4.84, -2.8, 8.58], [-4.84, -0.93, 10.17], [-4.84, -2.8, 11.76], [-4.85, -0.93, 13.33], [-4.87, -2.79, 14.92], [-4.85, -0.92, 16.56], [-4.87, -2.73, 18.1], [-6.46, 1.86, 6.99], [-6.46, -0.0, 8.58], [-6.46, 1.86, 10.17], [-6.46, 0.0, 11.76], [-6.45, 1.86, 13.34], [-6.47, -0.02, 14.94], [-6.52, 1.82, 16.58], [-6.44, -0.02, 18.15], [-8.07, 4.66, 6.99], [-8.07, 2.79, 8.58], [-8.07, 4.66, 10.17], [-8.07, 2.8, 11.76], [-19.36, -3.72, 13.36], [-8.05, 2.79, 14.92], [-8.09, 4.64, 16.53], [-8.11, 2.77, 18.07], [-3.23, 1.86, 6.99], [-3.23, -0.0, 8.58], [-3.23, 1.86, 10.17], [-3.23, 0.0, 11.76], [-14.52, -6.51, 13.34], [-3.25, 0.01, 14.92], [-3.16, 1.83, 16.56], [-3.16, -0.05, 18.16], [-16.15, -3.73, 6.99], [-4.84, 2.79, 8.58], [-16.15, -3.73, 10.17], [-4.84, 2.8, 11.76], [-16.14, -3.74, 13.39], [-4.83, 2.75, 14.95], [-16.09, -3.82, 16.61], [-4.84, 2.51, 18.02], [-11.3, -6.53, 6.99], [-9.69, 5.59, 8.58], [-11.3, -6.53, 10.17], [0.0, 0.0, 11.76], [-11.28, -6.5, 13.36], [-11.3, -8.36, 14.92], [-11.25, -6.45, 16.57], [-0.09, 0.02, 17.97], [-8.74, 0.54, 31.42], [-15.44, -2.15, 30.97], [-10.17, -1.81, 30.62], [-11.87, -4.03, 31.02], [-14.44, -4.58, 29.82], [-17.71, -3.07, 29.6], [-2.5, 0.81, 29.62], [-9.14, 4.32, 29.56], [-5.79, 2.52, 29.55], [-12.14, -0.44, 29.26], [-15.19, 1.46, 29.24], [-7.29, 0.02, 28.9], [-4.17, -1.42, 28.84], [-10.01, 1.62, 29.02], [-8.69, -2.7, 28.54], [-14.65, -1.46, 28.06], [-11.7, -3.13, 28.17], [-7.74, -5.48, 28.04], [-10.68, -6.01, 27.67], [-4.21, 1.33, 27.32], [-7.62, 3.2, 27.32], [-0.96, -0.09, 27.21], [-17.19, -2.56, 26.94], [-14.12, -4.28, 27.09], [-12.04, 2.81, 27.13], [-5.81, -1.08, 26.63], [-8.91, 0.64, 26.64], [-14.67, 1.6, 26.4], [-11.84, -0.05, 26.38], [-10.93, -2.65, 25.36], [-7.74, -4.49, 25.37], [-5.73, 2.64, 25.14], [-12.18, -5.36, 25.16], [-9.44, -6.92, 25.17], [-14.28, -0.94, 25.19], [-9.09, 4.33, 25.16], [-2.6, 0.72, 25.03], [-5.26, 0.09, 23.8], [-8.17, 1.78, 23.84], [-4.63, -2.97, 22.95], [-11.1, 0.86, 23.71], [-7.81, -1.01, 23.0], [-13.93, -4.26, 23.02], [-17.07, -2.4, 23.21], [-9.37, -3.69, 23.14], [-16.14, 0.38, 22.9], [-12.37, -1.77, 23.14], [-10.93, -6.12, 22.77], [-16.62, -5.39, 22.45], [-13.12, -7.18, 20.33], [-19.66, -3.42, 22.52], [-1.58, -0.93, 22.38], [-6.32, -2.21, 20.52], [-8.56, -0.11, 20.26], [-3.34, -2.1, 20.31], [-7.67, 2.58, 20.96], [-4.84, 0.51, 20.47], [-14.15, -0.9, 20.37], [-8.19, -4.38, 20.54], [-10.67, -2.2, 20.91], [-16.95, -1.44, 20.35], [-12.98, -3.84, 20.24], [-19.64, -2.09, 20.02], [-9.98, 3.86, 19.99], [-16.04, -4.08, 19.94], [-11.27, 1.13, 20.13]], "largest_force_eV_per_A": 0.048}, "notes_on_the_results": {"warnings": ["The joined cell has rearranged, moving an atom of Zr in Zr₅Te₆ by 2.1 Å, and another search could end elsewhere.", "In the joined cell, through much of the slab of Zr₅Te₆, some distances between neighbours have changed by about 0.3 Å beyond any strain, so it may no longer have the structure that is named."]}, "run_times": ["structure search with the learned potential PET-MAD and D3 (194 atoms): 529 s on 16 vCPUs (AMD EPYC).", "r²SCAN+rVV10 relaxation of a slab in our DFT code, 5 runs (66 to 194 atoms): 138 to 766 s each on 16 vCPUs (AMD EPYC).", "r²SCAN+rVV10 single point of a slab in our DFT code, 2 runs (194 atoms): 274 to 297 s each on 60 vCPUs (AMD EPYC).", "r²SCAN+rVV10 single point of a slab in our DFT code, 3 runs (66 to 128 atoms): 89 to 239 s each on 16 vCPUs (AMD EPYC)."]}